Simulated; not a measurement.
{"formula": "Ti3Sb", "space_group": "Pm-3n", "property": "orbital make-up of the electronic states", "method": {"name": "r²SCAN, with Löwdin's projections of the states", "program": "our DFT code", "known_error": "In our tests on 61 crystals, our DFT code and VASP agreed within 0.05 eV on a centre and 1 point on a share nine times in ten, but another choice of orbitals often changes a share by 10 to 60% of itself, and typically moves a centre by 0.1 eV, or by 0.3 for an early metal's d and 0.7 for a metal's p."}, "notes": ["Our DFT code projects the states on free atoms' orbitals, made orthogonal by Löwdin's method, and our own script averages over energy, so counts and shares are approximate.", "A shell's centre is the mean energy of the middle 80% of its filled states, over all its element's atoms, and its marks are the means around their 10% and 90% points. Its count includes its share of the bonds, so a formally empty shell has one too.", "Energies are from the Fermi level, and states are counted down to −17 eV. A shell may have gaps between its marks, so its centre is a mean and needn't be a level. Weight in a distant band can pull a mark far out, and the centre too.", "Densities of states are of both spins, and are converged to about 5%, except beside narrow peaks and in dips. Those at the Fermi level are averaged over about 0.1 eV, so beside a steep edge they take in its tail.", "The rest of the states lies in shells that aren't named, such as most elements' outer s, or in no orbital, as between the atoms. Most metals' empty p shells aren't projected on, so their neighbours' counts and shares take in part of that weight.", "These states are calculated without spin–orbit coupling, which would split Sb 5p.", "The remaining notes are on the crystal's structure and ground state.", "r²SCAN can give a metal moments that are too large, or that the real one lacks, and can choose the wrong order."], "caution": "The crystal's structure or ground state is in some doubt; see the notes after the results.", "structure": {"cell": {"a": 5.227}, "sites": [["Ti", "6c", 0.25, 0, 0.5], ["Sb", "2a", 0, 0, 0]], "relaxed_in": "r²SCAN", "starting_structure": "a measured one from the Crystallography Open Database"}, "values": {"filled_shells": {"Ti 3d": {"electrons_per_atom": 3.0, "centre_eV": -1.33, "lower_mark_eV": -4.1, "upper_mark_eV": -0.2}, "Sb 5s": {"electrons_per_atom": 1.5, "centre_eV": -10.64, "lower_mark_eV": -11.1, "upper_mark_eV": -9.0}, "Sb 5p": {"electrons_per_atom": 3.8, "centre_eV": -4.1, "lower_mark_eV": -5.5, "upper_mark_eV": -2.5}}, "states_at_the_fermi_level_per_eV_per_atom": 0.64, "mean_states_per_eV_per_atom_in_ranges_from_the_fermi_level": {"−1.5 to 0 eV": 1.16, "−0.3 to 0 eV": 1.22, "0 to 0.3 eV": 0.68, "0 to 1.5 eV": 0.88}, "shares_at_the_fermi_level_percent": {"Ti 3d": 90, "Sb 5p": 3, "the rest": 8}, "states_at_the_fermi_level_per_eV_per_atom_of_its_element": {"Ti 3d": 0.76, "Sb 5s": 0.004, "Sb 5p": 0.065}}, "ground_state": {"method": "r²SCAN", "program": "our DFT code", "energy_above_hull_meV_per_atom": 0, "magnetic_order": "ferromagnetic"}, "notes_on_the_results": {"notes": ["Within 1.5 eV of the Fermi level the density of states, per eV and atom and averaged over about 0.1 eV, is highest (1.53) at −0.25 eV. It stays above half of that from −1.78 to −0.03 eV. Within 1.5 eV of the Fermi level it is lowest (0.61) at +0.05 eV.", "The remaining notes are on the crystal's structure and ground state.", "Learned potentials relaxed some other structures of this formula and put them higher, and DFT didn't calculate them, so one may still be lower."]}, "run_times": {"this_property": ["Our DFT code, r²SCAN single point with density of states (8 atoms, 7×7×7 k-mesh, 13×13×13 k-mesh for the density of states, spin-polarised): 11 s on 16 vCPUs (AMD EPYC)."]}}